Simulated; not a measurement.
{"formula": "Tl2Cu2Zr3S8", "space_group": "C2/m", "property": "orbital make-up of the electronic states", "method": {"name": "r²SCAN, with Löwdin's projections of the states", "program": "our DFT code", "known_error": "In our tests on 61 crystals, our DFT code and VASP agreed within 0.05 eV on a centre and 1 point on a share nine times in ten, but another choice of orbitals often changes a share by 10 to 60% of itself, and typically moves a centre by 0.1 eV, or by 0.3 for an early metal's d and 0.7 for a metal's p."}, "notes": ["Our DFT code projects the states on free atoms' orbitals, made orthogonal by Löwdin's method, and our own script averages over energy, so counts and shares are approximate.", "A shell's centre is the mean energy of the middle 80% of its filled states, over all its element's atoms, and its marks are the means around their 10% and 90% points. Its count includes its share of the bonds, so a formally empty shell has one too.", "Energies are from the valence-band top, and states are counted down to −12 eV, or −17 for Tl 6s, Tl 6p, Zr 4d and S 3p. A shell may have gaps between its marks, so its centre is a mean and needn't be a level. Weight in a distant band can pull a mark far out, and the centre too.", "The shares of the highest filled and the lowest empty state are means over any states that are degenerate with them. Those within 0.3 eV can differ, since a flatter band nearby can outweigh that state.", "The rest of the states lies in shells that aren't named, such as most elements' outer s, or in no orbital, as between the atoms. Most metals' empty p shells aren't projected on, so their neighbours' counts and shares take in part of that weight.", "These states are calculated without spin–orbit coupling, which would split Tl 6p.", "The remaining notes are on the crystal's structure and ground state.", "r²SCAN puts Cu's and Ag's filled d levels too high, so such a compound's gap is typically 0.6 to 1.1 eV too narrow, and can close."], "structure": {"cell": {"a": 14.325, "b": 3.718, "c": 14.003, "beta": 114.42}, "sites": [["Tl", "4i", 0.1722, 0, 0.8005], ["Cu", "4i", 0.4557, 0, 0.8052], ["Zr", "2a", 0, 0, 0], ["Zr", "4i", 0.1566, 0, 0.3804], ["S", "4i", 0.1415, 0, 0.1905], ["S", "4i", 0.205, 0, 0.5793], ["S", "4i", 0.3981, 0, 0.0436], ["S", "4i", 0.4763, 0, 0.6521]], "relaxed_in": "r²SCAN", "starting_structure": "a calculated one from the Materials Project"}, "values": {"filled_shells": {"Tl 6s": {"electrons_per_atom": 1.9, "centre_eV": -4.61, "lower_mark_eV": -6.3, "upper_mark_eV": -1.9}, "Tl 6p": {"electrons_per_atom": 0.9, "centre_eV": null, "lower_mark_eV": null, "upper_mark_eV": -1.5}, "Cu 3d": {"electrons_per_atom": 9.6, "centre_eV": -2.35, "lower_mark_eV": -3.9, "upper_mark_eV": -0.8}, "Zr 4d": {"electrons_per_atom": 2.7, "centre_eV": null, "lower_mark_eV": null, "upper_mark_eV": -1.4}, "S 3p": {"electrons_per_atom": 4.7, "centre_eV": -3.02, "lower_mark_eV": -5.0, "upper_mark_eV": -0.9}}, "shares_within_0.3_eV_of_the_valence_band_top_percent": {"S 3p": 58, "Cu 3d": 31, "Zr 4d": 5, "Tl 6s": 3, "Tl 6p": 1, "the rest": 2}, "shares_within_0.3_eV_of_the_conduction_band_bottom_percent": {"Zr 4d": 74, "S 3p": 15, "Tl 6p": 2, "Cu 3d": 1, "the rest": 7}, "shares_of_the_highest_filled_state_percent": {"S 3p": 64, "Cu 3d": 32, "Zr 4d": 2, "the rest": 1}, "shares_of_the_lowest_empty_state_percent": {"Zr 4d": 77, "S 3p": 11, "Tl 6p": 5, "Cu 3d": 1, "the rest": 6}}, "ground_state": {"method": "r²SCAN", "program": "our DFT code", "energy_above_hull_meV_per_atom": 0, "magnetic_order": "none"}, "notes_on_the_results": {"notes": ["Part of Tl 6p lies far down, among the s bands, which pull its lower mark down to −13.1 eV, and can pull its centre too, which comes out at −5.58 eV, so neither is given as a value.", "Part of Zr 4d lies far down, among the s bands, which pull its lower mark down to −10.3 eV, and can pull its centre too, which comes out at −3.76 eV, so neither is given as a value."]}, "run_times": {"this_property": ["Our DFT code, r²SCAN single point with density of states (15 atoms, 7×7×7 k-mesh, 16×16×16 k-mesh for the density of states): 5.3 min on 16 vCPUs (AMD EPYC)."]}}